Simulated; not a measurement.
{"formula": "KGdTa2O7", "space_group": "P4/mmm", "property": "electric field gradients and quadrupole couplings", "method": {"name": "r²SCAN", "program": "dft", "known_error": "In our tests on 74 crystals, none a known magnet or with a U, 83 quadrupole couplings lay typically 10% from the measured ones, but small ones can be far off, and in four salts with nearly degenerate d orbitals Fe's Mössbauer splittings were mostly 1.6 to 3 times too large."}, "notes": ["The gradients are for atoms at rest. Vzz is the tensor's principal value of largest size. A coupling is the size of eQVzz/h, for the isotope's tabulated quadrupole moment Q (Stone, IAEA, INDC(NDS)-0833, 2021). A site's number counts its element's sites in the structure's order.", "Spin–orbit coupling is left out, which can move the gradients at and beside Gd and Ta. In our tests it moved some heavy elements' by next to nothing, and Bi's in Bi₂Se₃ by over half.", "The gradient at Gd is less sure than the known error says: in our tests on three metals, Gd's was 0.4 to 1.6 times the measured one.", "The gradients are those of the magnetic state, whose order, uneven filling of the orbitals or slight distortion can give a site a gradient or an asymmetry that the structure's symmetry forbids. Where it makes a site's atoms differ, the largest is given. An NQR line leaves out the hyperfine field of that order, which would split it.", "The remaining notes are on the crystal's structure and ground state.", "The gap in r²SCAN is typically 20 to 30% too narrow, by our tests.", "r²SCAN can choose the wrong magnetic order, or give one to a crystal that really has none."], "values": {"sites": {"K": {"Vzz_1e21_V_per_m2": 0.99, "asymmetry": 0.0, "Vzz_axis": "along c", "isotope": "39K", "quadrupole_coupling_size_MHz": 1.44, "highest_NQR_line_MHz": 0.722}, "Gd": {"Vzz_1e21_V_per_m2": 4.59, "asymmetry": 0.0, "isotope": "155Gd", "quadrupole_coupling_size_MHz": 141, "highest_NQR_line_MHz": 70.5}, "Ta": {"Vzz_1e21_V_per_m2": -15.3, "asymmetry": 0.0, "isotope": "181Ta", "quadrupole_coupling_size_MHz": 1176, "highest_NQR_line_MHz": 252}, "O1": {"Vzz_1e21_V_per_m2": -0.3, "asymmetry": 0.0, "isotope": "17O", "quadrupole_coupling_size_MHz": 0.188, "highest_NQR_line_MHz": 0.056}, "O2": {"Vzz_1e21_V_per_m2": -5.38, "asymmetry": 0.0, "isotope": "17O", "quadrupole_coupling_size_MHz": 3.33, "highest_NQR_line_MHz": 0.999}, "O3": {"Vzz_1e21_V_per_m2": -2.62, "asymmetry": 0.4, "isotope": "17O", "quadrupole_coupling_size_MHz": 1.62, "highest_NQR_line_MHz": 0.472}}}, "structure": {"cell": {"a": 3.839, "c": 11.045}, "sites": [["K", "1a", 0, 0, 0], ["Gd", "1b", 0, 0, 0.5], ["Ta", "2h", 0.5, 0.5, 0.2979], ["O", "1d", 0.5, 0.5, 0.5], ["O", "2h", 0.5, 0.5, 0.1359], ["O", "4i", 0, 0.5, 0.3397]], "relaxed_in": "r²SCAN", "starting_structure": "a guess, made by putting other elements into a structure that a learned potential had relaxed, and scaling its cell"}, "ground_state": {"method": "r²SCAN", "program": "dft", "energy_above_hull_meV_per_atom": 132, "magnetic_order": "antiferromagnetic"}, "run_times": {"this_property": ["r²SCAN single point with electric field gradients (22 atoms, 128 k-points, spin-polarised): 23 s on 16 vCPUs (Intel Xeon)."]}}